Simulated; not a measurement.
{"series": "Monolayers with Tl on the site of an anion", "what_changes": "the host", "about": "These values are gathered from the members' own records, and the series may have further members that aren't given here. A pair of members is compared in the methods that have both. The methods disagree on it if two put it in opposite orders, each by more than any stated margin, and it's otherwise too close to tell if one is within that margin. Signs are counted likewise. A percentage is null where the mean size is within the margin. Agreement between methods doesn't show that they're right.", "quantities": [{"quantity": "the neutral defect's formation energy, with every element from its own phase, in eV", "methods_and_checks": ["Plane-wave DFT, of single defects or pairs in free-standing monolayers, in cells of 72 to 252 sites at Γ, with no spin–orbit coupling. Each charge's lowest shape and spin was searched for, and charged cells are corrected to a lone defect. HSE06, r²SCAN+rVV10 and rev-vdW-DF2 are relaxed on their own lattices. The screened hybrid, whose exact exchange follows the sheet's screening, is a single point on HSE06's structure. X_Y is X on a site of Y, v a vacancy, ad an adatom and i an interstitial. The levels missed their lab check, by about 15% of the gap against 12 that were measured on substrates, and ordered those no better than chance. HSE06's type of doping was right in 24 of 26 cases. No formation energy was checked against a measurement."], "members": [{"member": "Tl_S in MoS₂", "HSE06": 2.5, "r²SCAN+rVV10": 2.59, "rev-vdW-DF2": 2.53}, {"member": "Tl_S in WS₂", "HSE06": 3.03, "r²SCAN+rVV10": 3.05, "rev-vdW-DF2": 2.93}, {"member": "Tl_Se in WSe₂", "HSE06": 2.96, "r²SCAN+rVV10": 2.92, "rev-vdW-DF2": 2.74}, {"member": "Tl_Se in MoSe₂", "HSE06": 2.55, "r²SCAN+rVV10": 2.58, "rev-vdW-DF2": 2.47}, {"member": "Tl_Te in MoTe₂", "HSE06": 2.26, "r²SCAN+rVV10": 2.28, "rev-vdW-DF2": 2.19}, {"member": "Tl_N in h-BN", "HSE06": 8.45, "r²SCAN+rVV10": 8.6, "rev-vdW-DF2": 8.09}], "agreement": {"margin": 0.1, "all methods": {"on_each_member's_sign": {"agree": 6, "disagree": 0}, "on_each_pair's_order": {"agree": 13, "disagree": 0, "too_close_to_tell": 2}}, "r²SCAN+rVV10 against HSE06": {"on_each_member's_sign": {"agree": 6, "disagree": 0}, "on_each_pair's_order": {"agree": 13, "disagree": 0, "too_close_to_tell": 2}, "mean_difference": 0.045, "mean_absolute_difference_as_percent_of_the_mean_size": 1.6, "mean_absolute_difference_in_changes_between_members_as_percent_of_their_mean_size": 3.6}, "rev-vdW-DF2 against HSE06": {"on_each_member's_sign": {"agree": 6, "disagree": 0}, "on_each_pair's_order": {"agree": 13, "disagree": 0, "too_close_to_tell": 2}, "mean_difference": -0.133, "mean_absolute_difference_as_percent_of_the_mean_size": 4.0, "mean_absolute_difference_in_changes_between_members_as_percent_of_their_mean_size": 7.3}}}, {"quantity": "the (+1/0) level, in eV above the middle of each method's own gap", "methods_and_checks": ["Plane-wave DFT, of single defects or pairs in free-standing monolayers, in cells of 72 to 252 sites at Γ, with no spin–orbit coupling. Each charge's lowest shape and spin was searched for, and charged cells are corrected to a lone defect. HSE06, r²SCAN+rVV10 and rev-vdW-DF2 are relaxed on their own lattices. The screened hybrid, whose exact exchange follows the sheet's screening, is a single point on HSE06's structure. X_Y is X on a site of Y, v a vacancy, ad an adatom and i an interstitial. The levels missed their lab check, by about 15% of the gap against 12 that were measured on substrates, and ordered those no better than chance. HSE06's type of doping was right in 24 of 26 cases. No formation energy was checked against a measurement."], "members": [{"member": "Tl_S in MoS₂", "note": "HSE06's gap is 2.22 eV.", "HSE06": -0.33, "screened hybrid": -0.31, "r²SCAN+rVV10": -0.33, "rev-vdW-DF2": -0.26}, {"member": "Tl_S in WS₂", "note": "HSE06's gap is 2.36 eV.", "HSE06": -0.28, "screened hybrid": -0.29, "r²SCAN+rVV10": -0.29, "rev-vdW-DF2": -0.27}, {"member": "Tl_Se in WSe₂", "note": "HSE06's gap is 2.08 eV.", "HSE06": -0.35, "screened hybrid": -0.35, "r²SCAN+rVV10": -0.35, "rev-vdW-DF2": -0.32}, {"member": "Tl_Se in MoSe₂", "note": "HSE06's gap is 1.98 eV.", "HSE06": -0.42, "screened hybrid": -0.38, "r²SCAN+rVV10": -0.37, "rev-vdW-DF2": -0.3}, {"member": "Tl_Te in MoTe₂", "note": "HSE06's gap is 1.57 eV.", "HSE06": -0.43, "screened hybrid": -0.36, "r²SCAN+rVV10": -0.36, "rev-vdW-DF2": -0.25}, {"member": "Tl_N in h-BN", "note": "HSE06's gap is 5.67 eV.", "HSE06": -1.02, "screened hybrid": -0.75, "r²SCAN+rVV10": -1.25, "rev-vdW-DF2": -1.15}], "agreement": {"margin": 0.1, "all methods": {"on_each_member's_sign": {"agree": 6, "disagree": 0}, "on_each_pair's_order": {"agree": 5, "disagree": 0, "too_close_to_tell": 10}}, "screened hybrid against HSE06": {"on_each_member's_sign": {"agree": 6, "disagree": 0}, "on_each_pair's_order": {"agree": 5, "disagree": 0, "too_close_to_tell": 10}, "mean_difference": 0.065, "mean_absolute_difference_as_percent_of_the_mean_size": 14.5, "mean_absolute_difference_in_changes_between_members_as_percent_of_their_mean_size": 40.0}, "r²SCAN+rVV10 against HSE06": {"on_each_member's_sign": {"agree": 6, "disagree": 0}, "on_each_pair's_order": {"agree": 5, "disagree": 0, "too_close_to_tell": 10}, "mean_difference": -0.02, "mean_absolute_difference_as_percent_of_the_mean_size": 12.7, "mean_absolute_difference_in_changes_between_members_as_percent_of_their_mean_size": 41.3}, "rev-vdW-DF2 against HSE06": {"on_each_member's_sign": {"agree": 6, "disagree": 0}, "on_each_pair's_order": {"agree": 5, "disagree": 0, "too_close_to_tell": 10}, "mean_difference": 0.0467, "mean_absolute_difference_as_percent_of_the_mean_size": 19.1, "mean_absolute_difference_in_changes_between_members_as_percent_of_their_mean_size": 47.2}}}, {"quantity": "the (0/-1) level, in eV above the middle of each method's own gap", "methods_and_checks": ["Plane-wave DFT, of single defects or pairs in free-standing monolayers, in cells of 72 to 252 sites at Γ, with no spin–orbit coupling. Each charge's lowest shape and spin was searched for, and charged cells are corrected to a lone defect. HSE06, r²SCAN+rVV10 and rev-vdW-DF2 are relaxed on their own lattices. The screened hybrid, whose exact exchange follows the sheet's screening, is a single point on HSE06's structure. X_Y is X on a site of Y, v a vacancy, ad an adatom and i an interstitial. The levels missed their lab check, by about 15% of the gap against 12 that were measured on substrates, and ordered those no better than chance. HSE06's type of doping was right in 24 of 26 cases. No formation energy was checked against a measurement."], "members": [{"member": "Tl_S in MoS₂", "note": "HSE06's gap is 2.22 eV.", "HSE06": 0.67, "screened hybrid": 0.71, "r²SCAN+rVV10": 0.68, "rev-vdW-DF2": 0.74}, {"member": "Tl_S in WS₂", "note": "HSE06's gap is 2.36 eV.", "HSE06": 0.82, "screened hybrid": 0.83, "r²SCAN+rVV10": 0.81, "rev-vdW-DF2": 0.83}, {"member": "Tl_Se in WSe₂", "note": "HSE06's gap is 2.08 eV.", "HSE06": 0.64, "screened hybrid": 0.66, "r²SCAN+rVV10": 0.66, "rev-vdW-DF2": 0.69}, {"member": "Tl_Se in MoSe₂", "note": "HSE06's gap is 1.98 eV.", "HSE06": 0.48, "screened hybrid": 0.53, "r²SCAN+rVV10": 0.53, "rev-vdW-DF2": 0.59}, {"member": "Tl_Te in MoTe₂", "note": "HSE06's gap is 1.57 eV.", "HSE06": 0.29, "screened hybrid": 0.36, "r²SCAN+rVV10": 0.35, "rev-vdW-DF2": 0.44}, {"member": "Tl_N in h-BN", "note": "HSE06's gap is 5.67 eV.", "HSE06": 2.16, "screened hybrid": 2.32, "r²SCAN+rVV10": 1.8, "rev-vdW-DF2": 1.95}], "agreement": {"margin": 0.1, "all methods": {"on_each_member's_sign": {"agree": 6, "disagree": 0}, "on_each_pair's_order": {"agree": 12, "disagree": 0, "too_close_to_tell": 3}}, "screened hybrid against HSE06": {"on_each_member's_sign": {"agree": 6, "disagree": 0}, "on_each_pair's_order": {"agree": 14, "disagree": 0, "too_close_to_tell": 1}, "mean_difference": 0.0583, "mean_absolute_difference_as_percent_of_the_mean_size": 6.9, "mean_absolute_difference_in_changes_between_members_as_percent_of_their_mean_size": 8.7}, "r²SCAN+rVV10 against HSE06": {"on_each_member's_sign": {"agree": 6, "disagree": 0}, "on_each_pair's_order": {"agree": 14, "disagree": 0, "too_close_to_tell": 1}, "mean_difference": -0.0383, "mean_absolute_difference_as_percent_of_the_mean_size": 10.1, "mean_absolute_difference_in_changes_between_members_as_percent_of_their_mean_size": 22.0}, "rev-vdW-DF2 against HSE06": {"on_each_member's_sign": {"agree": 6, "disagree": 0}, "on_each_pair's_order": {"agree": 12, "disagree": 0, "too_close_to_tell": 3}, "mean_difference": 0.03, "mean_absolute_difference_as_percent_of_the_mean_size": 11.9, "mean_absolute_difference_in_changes_between_members_as_percent_of_their_mean_size": 20.4}}}]}